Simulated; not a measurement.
{"formula": "PrCoSb2", "space_group": "P4/nmm", "property": "surface energy and work function", "of": {"face": "(1 0 1)", "termination": "Sb, with CoSb at 0.53 Å beneath it as cut"}, "method": {"name": "r²SCAN on a slab", "program": "our DFT code", "known_error": "In our r²SCAN tests on four faces of Fe and Ni, work functions were 0.25 to 1.0 eV too low, and Fe's mean surface energy matched measurement; other magnets' are untested."}, "notes": ["The slab was started in the crystal's magnetic order, and no other was tried at the face.", "The surface stress is rough: in our test on one face of a metal, it went from 0.8 to 1.9 N/m with the mesh and the thickness.", "The moments are sizes, for each element's outermost atoms, however deep those lie. Each is within a sphere whose radius is about 0.4 of its atom's shortest bond, so a change in that bond at the face changes the value by that alone.", "The cut breaks 12.5 Pr–Sb (3.29 to 3.41 Å), 4.2 Co–Sb (2.54 to 2.57 Å), 4.2 Pr–Co (3.22 to 3.28 Å), 4.2 Sb–Sb (3.09 to 3.12 Å) and 1.0 Co–Co (3.03 Å) bonds per nm², besides 2.1 Co–Co (3.12 Å) contacts, for the two new faces together.", "The slab is bare and stoichiometric. A learned potential (PET-OMat) chose its cut and starting positions, from which r²SCAN relaxed it. A reconstruction may have been missed, and no other thickness was tried.", "The values leave out spin–orbit coupling.", "The remaining notes are on the crystal's structure and ground state.", "Pr is calculated as trivalent, with its 4f electrons held in the core, so their moment and levels are left out. Its PAW file is pslibrary's, regenerated with an added f projector that was set by agreement with VASP.", "r²SCAN puts the magnetic metals Cr, Fe and Co too low in energy beside many of their compounds, so one that has been made can seem unstable, most of all where that element is among its competing phases.", "The ground state's values with spin–orbit coupling are our DFT code's without it, plus the changes that VASP finds in r²SCAN, since our DFT code can't add it with our PAW files that hold 4f electrons in the core.", "r²SCAN can give a metal moments that are too large, or that the real one lacks, and can choose the wrong order."], "caution": "The crystal's structure or ground state is in some doubt; see the notes after the results.", "values": {"surface_energy_J_per_m2": 0.83, "work_function_eV": 4.34, "tensile_surface_stress_averaged_over_directions_N_per_m": 0.8, "outer_atoms_move_out_from_slab_middle_A": {"Sb": 0.06}, "moment_within_spheres_of_topmost_atoms_μB": {"Co": 1.57}, "their_moment_within_spheres_in_the_crystal_μB": {"Co": 1.41}}, "structure": {"origin_choice": 2, "cell": {"a": 4.399, "c": 9.953}, "sites": [["Pr", "2c", 0.25, 0.25, 0.2403], ["Co", "2a", 0.75, 0.25, 0], ["Sb", "2b", 0.75, 0.25, 0.5], ["Sb", "2c", 0.25, 0.25, 0.8695]], "relaxed_in": "r²SCAN", "starting_structure": "a calculated one from the Materials Project", "slab": {"atoms": 96, "thickness_A": 12.1, "surface_cell": {"a": 11.75, "b": 17.09, "gamma": 107.4}}}, "ground_state": {"method": "r²SCAN", "program": "our DFT code", "energy_above_hull_meV_per_atom": 88, "magnetic_order_without_4f_moments": "antiferromagnetic"}, "notes_on_the_results": {"notes": ["The remaining notes are on the crystal's structure and ground state.", "In its magnetic order, a distortion strains the crystal by up to 0.2% and shifts atoms by up to 0.04 Å, which is averaged out in the structure that is given."]}, "run_times": {"this_property": ["The learned potential PET-OMat, first guess at the structure, which DFT may not use (32 atoms): 10 s on 4 vCPUs (AMD EPYC).", "The learned potential PET-OMat, screening and relaxations of candidate slabs, 3 runs (at most 96 atoms): from 70 s (1 face) to 98 s (5 faces) on 16 vCPUs, summing to 4.3 min.", "Our DFT code, r²SCAN relaxation in a fixed cell, 2 runs (spin-polarised, cell with vacuum): 3.6 min (64 atoms, 18 k-points, 6 steps) and 14 min (96 atoms, 12 k-points, 7 steps) on 16 vCPUs (AMD EPYC).", "Our DFT code, r²SCAN relaxation in a fixed cell (96 atoms, 12 k-points, spin-polarised, cell with vacuum, 7 steps): 19 min on 32 vCPUs (Intel Xeon).", "Our DFT code, r²SCAN single point, 6 runs (spin-polarised): from 2.8 min (32 atoms, 315 k-points) to 20 min (96 atoms, 20 k-points, cell with vacuum) on 16 vCPUs, summing to 55 min.", "Together these used 31 vCPU-hours.", "These runs were for 3 cuts of its faces together."]}}